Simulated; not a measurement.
{"formula": "LiSrGaN2", "space_group": "C2/m", "property": "dielectric response", "method": {"name": "r²SCAN perturbation theory, at 0 K", "program": "dft", "known_error": "In our tests against measurements, in r²SCAN, electronic permittivities of main-group and closed-shell compounds were typically 4% too high (65 crystals), and static ones from 20 to 40 were 16% off (20, mostly measured at room temperature)."}, "notes": ["The indices and the reflectance, at normal incidence, hold well below the gap and above the vibrations, and the polarisability is by Clausius and Mossotti's relation. A single permittivity is a mean over directions, and the single index and the reflectance follow from the mean electronic permittivity. The principal indices are listed lowest first, and the birefringence is their spread.", "Tensors have x along a and y in the plane of a and b, and a Born tensor is that of the atom at its site's listed position, with a row for each direction of the field. An element's sites are numbered in the structure's order.", "The listed frequencies are harmonic, at Γ and transverse, with each degenerate set given once. Stability away from Γ wasn't calculated.", "The remaining notes are on the crystal's structure and ground state.", "The gap in r²SCAN is typically 20 to 30% too narrow, by our tests."], "caution": "Some of these results are doubtful; see the notes after them.", "structure": {"cell": {"a": 6.071, "b": 10.126, "c": 12.654, "beta": 91.32}, "sites": [["Li", "4i", 0.0936, 0, 0.4177], ["Li", "8j", 0.1299, 0.1829, 0.1818], ["Sr", "4g", 0, 0.3193, 0], ["Sr", "4h", 0, 0.3338, 0.5], ["Sr", "4i", 0.4469, 0, 0.243], ["Ga", "4i", 0.1081, 0, 0.9115], ["Ga", "8j", 0.1515, 0.1626, 0.6879], ["N", "4i", 0.2181, 0, 0.066], ["N", "4i", 0.2486, 0, 0.6096], ["N", "8j", 0.1733, 0.178, 0.3502], ["N", "8j", 0.2027, 0.1593, 0.8429]], "relaxed_in": "r²SCAN", "starting_structure": "a measured one from the Crystallography Open Database"}, "values": {"static_permittivity": 20.0, "electronic_permittivity": 5.53, "ionic_permittivity": 14.5, "refractive_index": 2.35, "principal_refractive_indices": [2.343, 2.348, 2.364], "birefringence": 0.021, "reflectance_below_the_gap": 0.163, "electronic_polarisability_Å3_per_formula_unit": 9.31, "static_permittivity_tensor": [[17.5, 0, -2.1], [0, 24.9, 0], [-2.1, 0, 17.7]], "electronic_permittivity_tensor": [[5.59, 0, 0.02], [0, 5.49, 0], [0.02, 0, 5.52]], "born_charges_e": [{"site": "Li1", "mean": 0.96, "tensor": [[0.78, 0, 0.08], [0, 1.05, 0], [0.16, 0, 1.04]]}, {"site": "Li2", "mean": 0.84, "tensor": [[0.8, 0.11, 0.02], [0.17, 0.87, 0.18], [-0.02, 0.18, 0.86]]}, {"site": "Sr1", "mean": 2.46, "tensor": [[2.58, 0, 0.05], [0, 2.52, 0], [0.19, 0, 2.28]]}, {"site": "Sr2", "mean": 2.6, "tensor": [[2.47, 0, 0.04], [0, 2.2, 0], [-0.27, 0, 3.13]]}, {"site": "Sr3", "mean": 2.58, "tensor": [[2.81, 0, 0.11], [0, 2.56, 0], [0.18, 0, 2.37]]}, {"site": "Ga1", "mean": 2.24, "tensor": [[2.22, 0, -0.25], [0, 2.16, 0], [-0.54, 0, 2.36]]}, {"site": "Ga2", "mean": 2.42, "tensor": [[2.57, 0.28, -0.02], [-0.33, 2.42, -0.03], [0.14, 0.11, 2.27]]}, {"site": "N1", "mean": -2.96, "tensor": [[-3.3, 0, -0.18], [0, -2.54, 0], [0.05, 0, -3.04]]}, {"site": "N2", "mean": -2.99, "tensor": [[-2.65, 0, 0.23], [0, -3.46, 0], [0.24, 0, -2.87]]}, {"site": "N3", "mean": -2.94, "tensor": [[-3.4, -0.28, -0.07], [-0.46, -2.85, 0.04], [-0.14, 0.07, -2.58]]}, {"site": "N4", "mean": -2.76, "tensor": [[-2.42, -0.17, 0.03], [-0.12, -2.69, 0.33], [0.01, 0.19, -3.17]]}], "infrared_active_frequencies_cm-1": [80, 81, 84, 94, 118, 122, 148, 155, 160, 163, 188, 200, 204, 214, 245, 269, 276, 318, 322, 341, 359, 362, 387, 393, 398, 410, 416, 459, 463, 480, 485, 490, 494, 512, 512, 534, 538, 566, 574, 616, 680, 712], "permittivity_that_each_adds": [2.74, 0.69, 0.01, 0.84, 0.91, 1.03, 0.17, 0.47, 0.28, 0.17, 0.1, 0.04, 0.51, 0.03, 0.08, 0.55, 0.26, 0.45, 0.56, 0.99, 0.15, 0.85, 0.51, 0.03, 0.31, 0.08, 0.21, 0.01, 0.14, 0.22, 0.02, 0.19, 0.27, 0.16, 0.08, 0.0, 0.0, 0.06, 0.16, 0.04, 0.11, 0.07], "other_optical_frequencies_cm-1": [71, 80, 94, 106, 119, 125, 129, 142, 142, 156, 161, 162, 181, 186, 197, 222, 235, 247, 272, 307, 312, 337, 344, 360, 377, 390, 395, 402, 406, 445, 449, 463, 472, 483, 487, 507, 516, 531, 536, 554, 579, 600, 614, 680, 730], "highest_polar_longitudinal_frequency_cm-1": 737}, "ground_state": {"method": "r²SCAN", "program": "dft", "energy_above_hull_meV_per_atom": 0, "magnetic_order": "none"}, "notes_on_the_results": {"notes": ["The k-mesh may be coarse for the vibrations. It wasn't refined further, since a small error in their forces would change the static permittivity by under 4%.", "Of the 14.5 that the ions add to the mean permittivity, 2.74 comes from the vibration at 80 cm⁻¹ (kinetic energy 76% Sr and 14% Ga). The polar vibrations' mean frequency, weighted by what each adds and taken over inverse squares, is 129 cm⁻¹.", "The lowest optical vibration's kinetic energy is 87% Sr, and the highest one's 83% N and 14% Li.", "The structure's symmetry forbids piezoelectricity."]}, "run_times": {"this_property": ["r²SCAN DFPT Γ-point phonons, permittivity and Born charges with their ground state (30 atoms, 42 k-points, further k-points of its own for the field's response): 67 s on 16 vCPUs (AMD EPYC)."]}}